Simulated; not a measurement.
{"material": "amorphous In₃₅Sn₂₇Ge₂₃Zn₁₅ oxide", "family": "amorphous oxide semiconductors", "design": {"base": "In", "second": "Zn", "second_percent": 15, "third": "Sn", "third_percent": 27, "fourth": "Ge", "fourth_percent": 23}, "nominal_atomic_percent": {"Ge": 8.6, "In": 13.08, "O": 62.62, "Sn": 10.09, "Zn": 5.61}, "method": "One cell of this glass, which learned potentials quenched from the melt and DFT then relaxed. One cell's values scatter about the glass's. Springs kept the hot anions from pairing. So fast a quench leaves more disorder than a real glass has, and the composition may really crystallise or unmix. VASP then calculated the cells in r²SCAN+rVV10 at one k-point, without spin. A cell counts as relaxed if no force is over 0.15 eV/Å. A learned potential proposes how the ions follow a strain or a field, and directions in which it slides are pinned. That can leave one cell's modulus a fifth too high. The moduli are Voigt's averages, an upper bound. Neighbours are counted within 1.32 times the cation's usual distance to its three nearest anions, and their means are over the cations. The mean bond length averages each kind of bond's median. The formation energy is from the elements' crystals and molecules, whose runs had their own cutoff and k-meshes, with no correction. The electrons' responses are plain r²SCAN's. ε∞ is from our DFT code, by perturbation theory on a 3×3×3 mesh, with the cells as VASP had relaxed them. The ions' part of κ is VASP's, with Born charges from a finite field at one k-point. The spectrum is VASP's, of independent electrons on a 3×3×3 mesh, with the empty bands raised by HSE06's shift. Tauc's line is fitted where α is 30,000 to 200,000 per cm, and no gap is given where it ends well below the cells' lowest transitions. The index is at 633 nm, from our DFT code's ε∞, with that spectrum's dispersion.", "check_against_measurements": {"summary": "Against measurements on dense films and bulk glasses of oxides and oxynitrides, this method's mean error, and its root-mean-square error in a change, were: density 1% low and 5% (45 cases); Young's modulus 18% low and 21% (29 cases); index 1% high and 3% (34 cases); dielectric constant κ 3% low and 37% (76 cases); Tauc gap 13% low and 23% (31 cases, and 1 with no value). Over amorphous materials of all sorts, they were 1% high and 2% for 50 bond lengths, and 1% high and 13% for 53 coordination numbers. No formation energy or thermal conductivity was compared. Those cases had ε∞ from VASP's finite field at one k-point, so the index and κ with our DFT code's ε∞ haven't been compared with measurements.", "properties": {"density": {"bar": "met", "least_change_taken_as_resolved": "12%"}, "Young's modulus": {"bar": "missed, with an error in a change of 21% (23% among films), against a bar of 11% and 64% for predicting no change", "least_change_taken_as_resolved": "26%"}, "refractive index": {"bar": "missed, with an error in a change of 4.1% among films, against a bar of 3.5% and 19% for predicting no change", "least_change_taken_as_resolved": "7%"}, "dielectric constant κ": {"bar": "missed, with an error in a change of 37% (45% among films), against a bar of 15% and 90% for predicting no change", "least_change_taken_as_resolved": "57%"}, "mean bond length": {"bar": "missed, with an error in a change of 2.7% among films, against a bar of 2% and 22% for predicting no change", "least_change_taken_as_resolved": "4%"}, "mean coordination number": {"bar": "missed, with an error in a change of 13% (15% among films), against a bar of 10% and 69% for predicting no change", "least_change_taken_as_resolved": "17%"}}}, "atoms_in_the_cell": {"Ge": 9, "In": 12, "O": 61, "Sn": 10, "Zn": 5}, "density_g_per_cm3": 6.268, "youngs_modulus_gpa": 114.41, "mean_coordination": 5.389, "mean_bond_length_angstrom": 2.05, "formation_energy_ev_per_atom": -1.767, "static_dielectric_constant": 14.493, "refractive_index": 2.073, "bulk_modulus_gpa": 114.214, "shear_modulus_gpa": 42.913, "electronic_dielectric_constant": 4.118, "hse06_gap_between_levels_at_gamma_ev": 2.631, "failures": [], "structure_from_the_learned_potential": {"cubic_cell_side_angstrom": 10.642, "positions_angstrom": {"Ge": [[9.195, 3.474, 1.66], [6.061, 10.498, 1.881], [9.712, 6.41, 0.231], [5.46, 1.481, 8.943], [4.5, 9.469, 10.128], [9.742, 6.026, 6.657], [4.657, 4.669, 5.685], [9.53, 0.183, 3.851], [2.452, 6.868, 2.026]], "In": [[3.919, 2.063, 1.954], [6.156, 4.188, 2.833], [1.7, 4.379, 7.246], [9.788, 3.304, 9.208], [6.255, 4.089, 10.155], [6.331, 1.118, 4.593], [9.794, 3.012, 4.768], [5.339, 7.469, 3.584], [1.089, 8.915, 10.201], [2.875, 4.16, 10.364], [4.517, 9.604, 6.34], [8.484, 6.28, 3.534]], "O": [[2.269, 2.656, 0.936], [3.562, 3.429, 6.352], [1.685, 0.246, 0.049], [7.456, 3.564, 1.211], [0.867, 9.997, 8.367], [5.887, 9.554, 3.297], [8.58, 2.183, 6.317], [1.167, 8.995, 4.895], [4.375, 0.728, 5.234], [3.285, 8.269, 9.798], [3.729, 8.48, 4.522], [5.835, 4.967, 6.962], [0.922, 6.275, 6.499], [9.388, 9.841, 6.491], [6.825, 10.078, 5.969], [2.007, 5.348, 1.291], [9.633, 6.999, 1.913], [1.719, 8.436, 1.774], [9.637, 7.076, 5.122], [5.541, 8.095, 7.633], [0.136, 2.97, 2.638], [10.263, 4.866, 7.936], [7.637, 9.772, 8.757], [3.605, 6.053, 6.301], [4.491, 10.627, 8.741], [4.526, 10.538, 0.912], [5.99, 8.597, 10.485], [5.808, 1.516, 2.544], [2.138, 0.954, 6.698], [1.119, 3.456, 5.321], [8.463, 7.239, 7.375], [2.92, 8.402, 7.088], [8.087, 6.669, 10.25], [9.711, 9.409, 0.014], [7.709, 10.269, 1.404], [6.215, 3.248, 4.916], [8.338, 1.458, 3.768], [6.661, 1.324, 10.206], [9.298, 1.262, 8.743], [6.972, 7.173, 4.809], [2.815, 5.416, 8.775], [4.785, 3.996, 1.106], [9.863, 4.602, 0.381], [10.453, 10.536, 2.392], [7.75, 3.811, 8.743], [0.06, 0.888, 4.959], [1.308, 3.0, 8.925], [8.74, 4.234, 3.257], [4.576, 2.925, 9.308], [9.653, 1.982, 0.586], [2.37, 0.831, 3.051], [4.894, 5.367, 4.095], [0.427, 6.97, 10.005], [6.713, 6.232, 2.281], [4.166, 7.218, 1.836], [6.332, 1.687, 7.42], [8.742, 4.756, 5.799], [8.771, 9.254, 3.832], [5.572, 6.139, 9.509], [3.33, 3.226, 3.61], [1.995, 6.272, 3.67]], "Sn": [[8.071, 0.501, 7.312], [8.188, 8.456, 5.634], [0.765, 10.172, 6.429], [8.489, 0.301, 10.33], [7.129, 7.754, 8.887], [0.906, 1.325, 1.542], [2.723, 2.015, 5.095], [2.239, 7.329, 5.405], [3.969, 6.92, 8.213], [7.282, 3.664, 6.767]], "Zn": [[5.706, 6.775, 0.719], [9.319, 8.916, 1.841], [2.32, 9.566, 3.306], [1.583, 1.093, 8.884], [1.783, 4.288, 3.05]]}}, "structure_relaxed_by_dft": {"cubic_cell_side_angstrom": 10.62, "positions_angstrom": {"Ge": [[9.173, 3.449, 1.655], [6.058, 10.478, 1.871], [9.704, 6.379, 0.225], [5.441, 1.481, 8.927], [4.471, 9.456, 10.115], [9.725, 6.022, 6.641], [4.656, 4.652, 5.668], [9.511, 0.183, 3.839], [2.422, 6.847, 2.019]], "In": [[3.915, 2.056, 1.936], [6.136, 4.179, 2.819], [1.699, 4.371, 7.225], [9.786, 3.289, 9.187], [6.244, 4.1, 10.13], [6.313, 1.123, 4.586], [9.765, 3.013, 4.75], [5.319, 7.456, 3.582], [1.088, 8.885, 10.163], [2.863, 4.158, 10.348], [4.513, 9.591, 6.335], [8.457, 6.27, 3.526]], "O": [[2.27, 2.632, 0.912], [3.546, 3.419, 6.336], [1.704, 0.23, 0.045], [7.434, 3.544, 1.198], [0.866, 9.969, 8.347], [5.874, 9.532, 3.291], [8.574, 2.185, 6.309], [1.157, 8.981, 4.886], [4.364, 0.729, 5.23], [3.27, 8.239, 9.779], [3.718, 8.478, 4.511], [5.82, 4.965, 6.966], [0.926, 6.282, 6.503], [9.371, 9.822, 6.476], [6.807, 10.062, 5.956], [1.981, 5.317, 1.302], [9.632, 6.956, 1.913], [1.685, 8.418, 1.766], [9.62, 7.069, 5.104], [5.54, 8.083, 7.612], [0.129, 2.949, 2.633], [10.233, 4.838, 7.902], [7.625, 9.749, 8.742], [3.605, 6.045, 6.282], [4.466, 10.604, 8.716], [4.501, 10.531, 0.921], [5.978, 8.598, 10.474], [5.805, 1.521, 2.544], [2.125, 0.975, 6.689], [1.123, 3.485, 5.261], [8.454, 7.231, 7.371], [2.915, 8.393, 7.083], [8.071, 6.628, 10.221], [9.693, 9.365, 0.0], [7.712, 10.247, 1.412], [6.193, 3.253, 4.923], [8.318, 1.462, 3.752], [6.638, 1.297, 10.195], [9.279, 1.258, 8.721], [6.943, 7.153, 4.818], [2.806, 5.41, 8.758], [4.769, 4.006, 1.099], [9.845, 4.572, 0.374], [10.442, 10.506, 2.386], [7.74, 3.796, 8.731], [0.06, 0.898, 4.954], [1.317, 2.995, 8.898], [8.71, 4.227, 3.247], [4.566, 2.931, 9.289], [9.633, 1.954, 0.583], [2.369, 0.834, 3.058], [4.881, 5.362, 4.076], [0.438, 6.934, 9.959], [6.696, 6.229, 2.275], [4.136, 7.211, 1.836], [6.317, 1.686, 7.402], [8.713, 4.757, 5.778], [8.746, 9.231, 3.824], [5.559, 6.136, 9.485], [3.352, 3.22, 3.596], [1.984, 6.264, 3.677]], "Sn": [[8.057, 0.502, 7.296], [8.166, 8.44, 5.626], [0.766, 10.161, 6.417], [8.483, 0.291, 10.312], [7.119, 7.743, 8.88], [0.911, 1.315, 1.532], [2.72, 2.008, 5.068], [2.237, 7.325, 5.401], [3.971, 6.899, 8.186], [7.273, 3.666, 6.761]], "Zn": [[5.67, 6.764, 0.724], [9.328, 8.875, 1.84], [2.315, 9.541, 3.292], [1.615, 1.089, 8.861], [1.769, 4.288, 3.116]]}}, "run_times": ["r²SCAN response to a field in our DFT code, 4 runs (97 to 104 atoms): 29 to 35 s each on one H100."]}